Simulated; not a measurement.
{"step": "SiH3Cl* → SiH2Cl* + H*", "covered_by": "Si*, 18 in the cell, or 14.5 a nm²", "face": "tetragonal WSi₂(112)", "about": "Part of a network of reactions for the thermal atomic layer deposition of WSi2 on itself. The slab was cut from the crystal at rev-vdW-DF2's lattice (a = 3.226, c = 7.858 Å), and is 8.4 Å thick, with its lowest 57% of atoms held and Si outermost. In rev-vdW-DF2 it had the lowest surface energy of 19 endings of 9 low-index faces that aren't polar, each in its smallest cell, at chemical potentials midway between those of the film's equilibria with its two neighbouring solids. In rev-vdW-DF2's tests of this slab with Cl, CO and an adatom, a finer k-mesh than the energies' moved an energy of adsorption by up to 0.005 eV (0.3%), a wider cell (where the site was the same) by 0.04 eV (2.4%), and more held layers by 0.09 eV (5.5%), where the percentages are of those energies' mean size. Its outer atoms shift off their symmetric places, in patterns that lie within 0.02 eV a cell of one another. The film is taken to be this form of the crystal, though it may grow in another, or be amorphous.", "method": "Plane-wave PAW DFT in our DFT code. rev-vdW-DF2 made the structures and vibrations, from starts that learned potentials proposed, and r²SCAN+rVV10, optB88-vdW and RPBE are single points on those structures. optB88-vdW is close kin to rev-vdW-DF2, so their agreement shows little. RPBE has no dispersion, so it binds large fragments too weakly, to the slab and to each other. A star marks what is adsorbed. Energies are electronic, with no zero-point energy unless they say so. PET-MAD ran with D3 dispersion. The slab is W24Si60, with its lowest 48 atoms held, in a cell of 1.24 nm² by 27.5 Å, with a dipole correction. Its k-mesh is 2×2 shifted for structures and 3×3 for energies, which are extrapolated from a Gaussian smearing of 0.2 eV. Each energy had a search for lower electronic states. rev-vdW-DF2's also tested for a magnet, and the other methods have spin only where it found one. In a bond or a structure the slab's atoms are marked (s) and the layer's (l), and z is from the slab's highest atom under the layer alone. Atoms count as bonded within 1.22 times the sum of their covalent radii plus 0.1 Å, and hollows of different stacking aren't told apart. Wavenumbers are with the slab held still, so by the reduced mass the stretch of a bond to one of its atoms is too low, by up to about half where that atom is much the lighter. The layer is held still too, so the stretch of a heavy atom's bond to one of its light atoms can be several times too low. The layer serves as the surface. Its atoms stay near their places in the lowest arrangement found in which all touch the slab, and none of the slab's moves by over about 1.8 Å. Each energy is taken against that layer alone. Whatever the equation names is added to the whole layer. Whether such a layer would form, or last at a process's temperature, isn't tested here. Each reactant and product is at its lowest found, in a cell of its own with the whole layer. But SiH3Cl* was sought by landing the free molecule, so a lower form may lie behind a barrier. A path may pass through such a form, and the values still count from the given one.", "the_layer_alone_in_rev-vdW-DF2": {"copies_by_their_bonds": {"Si to 1 Si": 7, "Si to 2 Si and 1 W": 6, "Si to 2 Si": 2, "Si to 1 Si and 1 W": 1, "Si to 3 Si and 1 W": 1, "Si to 3 Si": 1}, "contacts_of_bonding_length_between_copies": {"Si–Si": 27}, "it_rebuilds_the_face": "It moves atoms of the slab by up to about 1.4 Å."}, "search": "The learned potential PET-MAD began 18 scans and 40 guesses with the bonds half made, and refined the lowest. DFT tried 3 of its lowest paths, and a lower one may exist. Moves between sites are taken to be faster than the step.", "known_errors": ["Against 15 barriers of small molecules on Ru, Rh, Ir and NiAl, derived from measurements (three are those of functionals that match molecular beams, one of them RPBE), the mean absolute error was 0.41 eV (46% of the mean size) in rev-vdW-DF2, 0.50 (55%) in r²SCAN+rVV10, 0.35 (39%) in optB88-vdW and 0.16 (18%) in RPBE. On average rev-vdW-DF2 put the 7 from the gas 0.56 eV (77%) too low, the 5 splittings on the surface 0.29 eV (31%) too low and the 3 recombinations 0.28 eV (22%) too high. In rev-vdW-DF2, 29 differences between them of over 0.2 eV (0.87 on average) were 58% off, and 86% had the right sign. So rev-vdW-DF2 missed our pass mark (0.2 eV and 25%, with differences under 50% off and 85% right in sign). RPBE met it. Trends between faces are barely tested. No measured case had a halogen, a precursor or a large ligand, or was on Mo or a silicide.", "That check is of clean faces. Among spectators only two values were checked, water's binding among O on Ru and CO's barrier to burning among O on Rh (with 0.44 of a layer, against the measured 0.5), and the mean absolute error was 0.18 eV (20% of the mean size) in rev-vdW-DF2, 0.33 (37%) in r²SCAN+rVV10, 0.18 (21%) in optB88-vdW and 0.27 (30%) in RPBE. These are too few for a pass.", "A lower arrangement may exist. A fragment that is no step's reactant has seldom had such a start.", "Of 161 random states and tops on covered faces, a search twice as long from another seed found one lower by over 0.1 eV for 29 (18%), by 1.12 eV at most, and only a higher one for 25. It found one for 1 of the 2 that had none.", "In 14 random cases with no spin in the narrower cells, VASP's r²SCAN+rVV10 gave the saddles' heights over their two ends within 0.008 eV of this program's on average (1.0% of their mean size), and 0.04 eV at worst."], "outcome": "The top is a saddle that was converged on DFT's forces, with a negative curvature along its mode. DFT relaxations from its two sides gave the structures before and after it. Those could stop at 0.05 eV/Å, so either may be a shelf and no true minimum.", "top_above_the_reactants_eV": {"covered": {"rev-vdW-DF2": 0.32, "r²SCAN+rVV10": 0.34, "optB88-vdW": 0.33, "RPBE": 0.38, "range": "0.06 eV, 18% of their mean size (0.02 eV without RPBE)"}, "clean": {"rev-vdW-DF2": 0.29, "r²SCAN+rVV10": 0.32, "optB88-vdW": 0.38, "RPBE": 0.31}}, "top_above_the_free_molecule_eV": {"clean": {"rev-vdW-DF2": -0.04, "r²SCAN+rVV10": -0.02, "optB88-vdW": -0.01, "RPBE": 0.46}}, "top_above_the_products_eV": {"clean": {"rev-vdW-DF2": 1.47, "r²SCAN+rVV10": 1.68, "optB88-vdW": 1.54, "RPBE": 1.5}}, "reaction_energy_eV": {"clean": {"rev-vdW-DF2": -1.18, "r²SCAN+rVV10": -1.35, "optB88-vdW": -1.16, "RPBE": -1.19}}, "rates": {"about": "By transition-state theory, at kT/h over the highest in free energy of the top and the two sides, with no tunnelling, diffusion or count of equivalent paths. Where two fragments meet, a constant is per site, and is to be multiplied by both coverages. The adsorbate's atoms vibrate harmonically on a rigid slab, with imaginary modes and those under 50 cm⁻¹ raised to that, which understates the entropy of what is loosely bound. They leave out the layer's own vibrations and the entropy of its arrangements.", "°C": [200, 300, 400], "forward": {"rev-vdW-DF2_zero_point_change_to_the_top_eV": -0.04, "rev-vdW-DF2_prefactor_over_the_top_at_300_°C_per_s": "1.6e+11", "log10_rate_constant_per_s": {"rev-vdW-DF2": [8.3, 8.8, 9.2], "r²SCAN+rVV10": [8.1, 8.6, 9.0], "optB88-vdW": [8.1, 8.7, 9.0], "RPBE": [7.6, 8.2, 8.7], "range": [0.7, 0.6, 0.5], "range_without_RPBE": [0.2, 0.2, 0.2]}}, "from_the_gas": {"about": "Of an ideal gas that is trapped at every collision, and then either leaves or takes this step, on 15 sites a nm².", "collisions_per_site_and_s_at_10_Pa": [9900.0, 9000.0, 8300.0], "log10_chance_per_collision": {"rev-vdW-DF2": [-1.1, -1.4, -1.6], "r²SCAN+rVV10": [-1.0, -1.4, -1.6], "optB88-vdW": [-0.6, -1.0, -1.2], "RPBE": [-7.8, -7.0, -6.4], "range": [7.2, 6.0, 5.2], "range_without_RPBE": [0.5, 0.4, 0.4]}}}, "in_rev-vdW-DF2": {"apart": {"SiH3Cl*": "no bond to the slab", "H*": "H to 1 Si", "SiH2Cl*": "Si to 1 Si"}, "along_the_path": {"before": {"eV_against_the_top_on_the_structures_mesh": -0.32, "parting_Si1–H3_Å": 1.49, "bonded": "no bond to the slab"}, "top": {"eV_against_the_top_on_the_structures_mesh": 0.0, "parting_Si1–H3_Å": 1.66, "bonded": "Si to 1 Si; H to 1 Si"}, "after": {"eV_against_the_top_on_the_structures_mesh": -0.47, "parting_Si1–H3_Å": 2.69, "bonded": "Si to 1 Si; H to 1 Si"}}, "at_the_top": {"bonds_to_the_slab_Å": {"Si1–Si(l)": [2.64], "H3–Si(l)": [1.68]}, "own_bonds_Å": {"Si1–H2": 1.5, "Si1–H3": 1.66, "Si1–H4": 1.49, "Si1–Cl5": 2.12}, "bader_charge_e": -0.3, "bader_charges_e": {"Si1": 2.35, "H2": -0.63, "H3": -0.66, "H4": -0.62, "Cl5": -0.75}, "work_function_eV": {"the_layer_alone": 4.77, "with_it": 5.06}, "wavenumbers_cm-1": "51i 36 53 109 208 341 427 641 723 790 800 827 1418 2092 2168", "structure_Å": "Si1 0.00 0.00 3.78; H2 -1.43 -0.38 3.58; H3 1.32 -0.30 2.83; H4 0.25 1.23 4.58; Cl5 0.63 -1.59 5.03; Si(l) -0.33 1.33 1.52; Si(l) 2.16 -1.26 1.73"}}, "notes": ["SiH3Cl* is taken as it lands from the gas, with no full bond from its Si to the slab. A form with one may be much lower, and may be the one in which it lands on another face.", "On the clean face, the saddle's mode hardly changes the reacting Si–H distance, so it's mainly another motion, such as a turn, a slide or an approach to the slab.", "The two faces' tops are bound in unlike ways, so their difference includes a change of path."], "doubts": ["Some of these results are doubtful; see the notes after them."], "notes_on_the_results": {"doubts": ["SiH3Cl* moves an atom of the slab or the layer by 1.24 Å, so it doesn't simply lie on the face as that was cut.", "In rev-vdW-DF2 1 of 6 starts of SiH3Cl* didn't stay as they were. The lowest of those moved an atom of the surface by 1.7 Å, 0.39 eV above the given state.", "H* moves an atom of the slab or the layer by 1.5 Å, so it doesn't simply lie on the face as that was cut.", "SiH2Cl* moves distant atoms of the slab or the layer by up to 0.58 Å, so its energy may include a change of the face itself.", "The top moves an atom of the slab or the layer by 1.04 Å, so it doesn't simply lie on the face as that was cut."]}, "run_times": ["a search for a fragment's layers with the learned potential PET-MAD (113 atoms): 3,032 s on 16 vCPUs (AMD EPYC).", "anneals by molecular dynamics, and relaxations with a learned potential, and not DFT (102 atoms): 103 s on one shared H100.", "relaxations with a learned potential, and not DFT (102 atoms): 2 s on one shared H100.", "rev-vdW-DF2 relaxation of a slab in our DFT code, 5 runs (102 atoms): 54 to 123 s each on 16 vCPUs (AMD EPYC).", "rev-vdW-DF2 single point on a slab in our DFT code, with a search for lower electronic states, 4 runs (102 to 107 atoms): 28 to 286 s each on 16 vCPUs (AMD EPYC).", "a search for a fragment's poses with the learned potential PET-MAD (107 atoms): 292 s on 16 vCPUs (AMD EPYC).", "a search for a step's saddles with the learned potential PET-MAD (107 atoms): 1,647 s on 16 vCPUs (AMD EPYC).", "rev-vdW-DF2 search for a saddle and its ends in our DFT code, with the learned potential PET-MAD choosing the steps (107 atoms): 893 s on 16 vCPUs (AMD EPYC).", "r²SCAN+rVV10 single point on a slab in our DFT code, with a search for lower electronic states, 2 runs (102 to 107 atoms): 154 to 212 s each on 16 vCPUs (AMD EPYC, Intel Xeon).", "optB88-vdW single point on a slab in our DFT code, with a search for lower electronic states, 2 runs (102 to 107 atoms): 45 to 49 s each on 16 vCPUs (AMD EPYC).", "RPBE single point on a slab in our DFT code, with a search for lower electronic states, 2 runs (102 to 107 atoms): 35 to 51 s each on 16 vCPUs (AMD EPYC).", "rev-vdW-DF2 force constants of an adsorbate by finite differences in our DFT code (107 atoms): 385 s on 16 vCPUs (AMD EPYC)."]}